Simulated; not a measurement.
{"series": "On fluorides and fluorinated surfaces, PCl₃ hands one Cl to a metal atom, and leaves with one of the surface's halogen atoms", "what_changes": "the surface", "about": "These values are gathered from the members' own records, and the series may have further members that aren't given here. A pair of members is compared in the methods that have both. The methods disagree on it if two put it in opposite orders, each by more than any stated margin, and it's otherwise too close to tell if one is within that margin. Signs are counted likewise. A percentage is null where the mean size is within the margin. Agreement between methods doesn't show that they're right.", "quantities": [{"quantity": "the barrier from the lowest earlier minimum on the surface to the saddle, in eV", "methods_and_checks": [{"for": ["LiF(100)", "fluorinated monoclinic HfO₂(-111), with 18.3 F per nm²", "fluorinated wurtzite ZnO(10-10), with 11.9 F per nm²", "fluorinated β-Ga₂O₃(010), with 11.6 F per nm²", "β-ZrF₄(100)"], "about": "A model of a step in thermal atomic layer etching. Materials and reagents are varied systematically, so this pair needn't be a known or workable etch. A star marks what is bound to the surface. Each gas is the one written molecule, though some would condense or form dimers, as those of Al and Ga do strongly. Plane-wave PAW DFT on slabs in the DFT code, with no zero-point terms. A learned potential proposed the structures, r²SCAN+rVV10 converged them, and any other method is a single point on those. This sort missed our check against the temperatures at which chlorosilanes begin to exchange Cl for F on fluoride powders, which tests only an order. Over 14 cases, the path's highest point over the free reagent in r²SCAN+rVV10 put 16 of 22 like pairs (73%) in the measured order, where the mark was 75% and chance gives 50%. No other reagent or sort of surface was tested. Si(CH₃)₄, which doesn't react, lay above SiCl₄ on 5 of the 5 fluorides that have both values, where the mark was 5 of 6. No single step's measured barrier was found. RPBE has no dispersion term, so can put a state that dispersion binds, as it does a large adsorbed molecule, far too high. The methods' agreement is therefore also counted without it. A search with twice the effort and another seed led DFT to a highest saddle or a product over 0.1 eV lower in 8 of 28 repeated cases (by up to 1.19 eV), and to another sort of outcome in 3. On bare oxides alone, it found a lower one in 4 of 7. "}, {"for": ["α-cristobalite SiO₂(101) with 4.9 F per nm²"], "about": "A model of a step in thermal atomic layer etching. Materials and reagents are varied systematically, so this pair needn't be a known or workable etch. A star marks what is bound to the surface. Each gas is the one written molecule, though some would condense or form dimers, as those of Al and Ga do strongly. Plane-wave PAW DFT on slabs in the DFT code, with no zero-point terms. A learned potential proposed the structures, r²SCAN+rVV10 converged them, and any other method is a single point on those. This sort missed our check against the temperatures at which chlorosilanes begin to exchange Cl for F on fluoride powders, which tests only an order. Over 14 cases, the path's highest point over the free reagent in r²SCAN+rVV10 put 16 of 22 like pairs (73%) in the measured order, where the mark was 75% and chance gives 50%. No other reagent or sort of surface was tested. Si(CH₃)₄, which doesn't react, lay above SiCl₄ on 5 of the 5 fluorides that have both values, where the mark was 5 of 6. No single step's measured barrier was found. RPBE has no dispersion term, so can put a state that dispersion binds, as it does a large adsorbed molecule, far too high. The methods' agreement is therefore also counted without it. A value “on a cluster” is a hybrid's on the slab, corrected to the named method on a cluster that is cut from it, and so isn't independent of that hybrid's. A search with twice the effort and another seed led DFT to a highest saddle or a product over 0.1 eV lower in 8 of 28 repeated cases (by up to 1.19 eV), and to another sort of outcome in 3. On bare oxides alone, it found a lower one in 4 of 7. "}], "members": [{"member": "LiF(100)", "note": "F* + PCl₃ → Cl* + PFCl₂. P goes to a bridging F that isn't bonded to that Li atom. In r²SCAN+rVV10 this path's own products lie 0.6 eV above the saddle. Its path ends far above the lowest product."}, {"member": "fluorinated monoclinic HfO₂(-111), with 18.3 F per nm²", "note": "F* + PCl₃ → Cl* + PFCl₂. P goes to a terminal F of the same Hf atom. It's on the prepared surface, which can rebuild to a lower form. Its own record lists a doubt.", "r²SCAN+rVV10": 1.51, "HSE06-D3(BJ)": 1.68, "rev-vdW-DF2": 1.33, "RPBE": 1.4, "ωB97M-V": 1.56}, {"member": "fluorinated wurtzite ZnO(10-10), with 11.9 F per nm²", "note": "F* + PCl₃ → Cl* + PFCl₂. P goes to a bridging F that isn't bonded to that Zn atom. The path starts after a move of one of the surface's F, whose barrier is unknown. It's on the prepared surface, which can rebuild to a lower form. Its own record lists a doubt. It counts from the gas bound at another site.", "r²SCAN+rVV10": 0.52, "HSE06-D3(BJ)": 0.56, "rev-vdW-DF2": 0.56, "RPBE": 0.69, "ωB97M-V": 0.65}, {"member": "fluorinated β-Ga₂O₃(010), with 11.6 F per nm²", "note": "F* + PCl₃ → Cl* + PFCl₂. P goes to a bridging F that isn't bonded to that Ga atom. It's on the prepared surface, which can rebuild to a lower form. Its own record lists a doubt.", "r²SCAN+rVV10": 0.57, "HSE06-D3(BJ)": 0.62, "rev-vdW-DF2": 0.52, "RPBE": 0.79, "ωB97M-V": 0.71}, {"member": "α-cristobalite SiO₂(101) with 4.9 F per nm²", "note": "F* + PCl₃ → Cl* + PFCl₂. P goes to a terminal F of the same Si atom.", "r²SCAN+rVV10": 2.18, "CCSD(T) on a cluster": 2.46, "HSE06-D3(BJ)": 2.28, "rev-vdW-DF2": 2.01, "RPBE": 2.23, "ωB97M-V": 2.24}, {"member": "β-ZrF₄(100)", "note": "F* + PCl₃ → Cl* + PFCl₂. P goes to a terminal F of the same Zr atom. In r²SCAN+rVV10 another proposed path, which the kept run didn't follow, has a saddle 0.2 eV lower. Its own record lists a doubt. ", "r²SCAN+rVV10": 1.0, "HSE06-D3(BJ)": 1.16, "rev-vdW-DF2": 0.83, "RPBE": 0.85, "ωB97M-V": 1.02}], "agreement": {"margin": 0.03, "all methods but RPBE and CCSD(T) on a cluster": {"on_each_member's_sign": {"agree": 5, "disagree": 0}, "on_each_pair's_order": {"agree": 9, "disagree": 1}}, "all methods": {"on_each_member's_sign": {"agree": 5, "disagree": 0}, "on_each_pair's_order": {"agree": 9, "disagree": 1}}, "HSE06-D3(BJ) against r²SCAN+rVV10": {"on_each_member's_sign": {"agree": 5, "disagree": 0}, "on_each_pair's_order": {"agree": 10, "disagree": 0}, "mean_difference": 0.104, "mean_absolute_difference_as_percent_of_the_mean_size": 9.0, "mean_absolute_difference_in_changes_between_members_as_percent_of_their_mean_size": 8.7}, "rev-vdW-DF2 against r²SCAN+rVV10": {"on_each_member's_sign": {"agree": 5, "disagree": 0}, "on_each_pair's_order": {"agree": 9, "disagree": 1}, "mean_difference": -0.106, "mean_absolute_difference_as_percent_of_the_mean_size": 10.6, "mean_absolute_difference_in_changes_between_members_as_percent_of_their_mean_size": 13.1}, "ωB97M-V against r²SCAN+rVV10": {"on_each_member's_sign": {"agree": 5, "disagree": 0}, "on_each_pair's_order": {"agree": 10, "disagree": 0}, "mean_difference": 0.08, "mean_absolute_difference_as_percent_of_the_mean_size": 6.9, "mean_absolute_difference_in_changes_between_members_as_percent_of_their_mean_size": 7.5}, "RPBE against r²SCAN+rVV10": {"on_each_member's_sign": {"agree": 5, "disagree": 0}, "on_each_pair's_order": {"agree": 10, "disagree": 0}, "mean_difference": 0.036, "mean_absolute_difference_as_percent_of_the_mean_size": 12.1, "mean_absolute_difference_in_changes_between_members_as_percent_of_their_mean_size": 23.9}}}, {"quantity": "the largest rise on the whole way from the reactants to the products, any desorption included, in eV", "methods_and_checks": [{"for": ["LiF(100)", "fluorinated monoclinic HfO₂(-111), with 18.3 F per nm²", "fluorinated wurtzite ZnO(10-10), with 11.9 F per nm²", "fluorinated β-Ga₂O₃(010), with 11.6 F per nm²", "β-ZrF₄(100)"], "about": "A model of a step in thermal atomic layer etching. Materials and reagents are varied systematically, so this pair needn't be a known or workable etch. A star marks what is bound to the surface. Each gas is the one written molecule, though some would condense or form dimers, as those of Al and Ga do strongly. Plane-wave PAW DFT on slabs in the DFT code, with no zero-point terms. A learned potential proposed the structures, r²SCAN+rVV10 converged them, and any other method is a single point on those. This sort missed our check against the temperatures at which chlorosilanes begin to exchange Cl for F on fluoride powders, which tests only an order. Over 14 cases, the path's highest point over the free reagent in r²SCAN+rVV10 put 16 of 22 like pairs (73%) in the measured order, where the mark was 75% and chance gives 50%. No other reagent or sort of surface was tested. Si(CH₃)₄, which doesn't react, lay above SiCl₄ on 5 of the 5 fluorides that have both values, where the mark was 5 of 6. No single step's measured barrier was found. RPBE has no dispersion term, so can put a state that dispersion binds, as it does a large adsorbed molecule, far too high. The methods' agreement is therefore also counted without it. A search with twice the effort and another seed led DFT to a highest saddle or a product over 0.1 eV lower in 8 of 28 repeated cases (by up to 1.19 eV), and to another sort of outcome in 3. On bare oxides alone, it found a lower one in 4 of 7. "}, {"for": ["α-cristobalite SiO₂(101) with 4.9 F per nm²"], "about": "A model of a step in thermal atomic layer etching. Materials and reagents are varied systematically, so this pair needn't be a known or workable etch. A star marks what is bound to the surface. Each gas is the one written molecule, though some would condense or form dimers, as those of Al and Ga do strongly. Plane-wave PAW DFT on slabs in the DFT code, with no zero-point terms. A learned potential proposed the structures, r²SCAN+rVV10 converged them, and any other method is a single point on those. This sort missed our check against the temperatures at which chlorosilanes begin to exchange Cl for F on fluoride powders, which tests only an order. Over 14 cases, the path's highest point over the free reagent in r²SCAN+rVV10 put 16 of 22 like pairs (73%) in the measured order, where the mark was 75% and chance gives 50%. No other reagent or sort of surface was tested. Si(CH₃)₄, which doesn't react, lay above SiCl₄ on 5 of the 5 fluorides that have both values, where the mark was 5 of 6. No single step's measured barrier was found. RPBE has no dispersion term, so can put a state that dispersion binds, as it does a large adsorbed molecule, far too high. The methods' agreement is therefore also counted without it. A value “on a cluster” is a hybrid's on the slab, corrected to the named method on a cluster that is cut from it, and so isn't independent of that hybrid's. A search with twice the effort and another seed led DFT to a highest saddle or a product over 0.1 eV lower in 8 of 28 repeated cases (by up to 1.19 eV), and to another sort of outcome in 3. On bare oxides alone, it found a lower one in 4 of 7. "}], "members": [{"member": "LiF(100)", "note": "F* + PCl₃ → Cl* + PFCl₂. P goes to a bridging F that isn't bonded to that Li atom. In r²SCAN+rVV10 this path's own products lie 0.6 eV above the saddle. Its path ends far above the lowest product."}, {"member": "fluorinated monoclinic HfO₂(-111), with 18.3 F per nm²", "note": "F* + PCl₃ → Cl* + PFCl₂. P goes to a terminal F of the same Hf atom. It's on the prepared surface, which can rebuild to a lower form. Its path ends far above the lowest product."}, {"member": "fluorinated wurtzite ZnO(10-10), with 11.9 F per nm²", "note": "F* + PCl₃ → Cl* + PFCl₂. P goes to a bridging F that isn't bonded to that Zn atom. The path starts after a move of one of the surface's F, whose barrier is unknown. It's on the prepared surface, which can rebuild to a lower form. Its path ends far above the lowest product."}, {"member": "fluorinated β-Ga₂O₃(010), with 11.6 F per nm²", "note": "F* + PCl₃ → Cl* + PFCl₂. P goes to a bridging F that isn't bonded to that Ga atom. It's on the prepared surface, which can rebuild to a lower form. In r²SCAN+rVV10 it is the leaving molecule's desorption (with any later settling of the surface), after the exchange, from the most strongly bound state that a separate search found, into which no path was calculated. Along the path alone it's 0.63 eV. Its own record lists a doubt. ", "HSE06-D3(BJ)": 0.62, "rev-vdW-DF2": 0.53, "RPBE": 1.06}, {"member": "α-cristobalite SiO₂(101) with 4.9 F per nm²", "note": "F* + PCl₃ → Cl* + PFCl₂. P goes to a terminal F of the same Si atom.", "r²SCAN+rVV10": 2.18, "CCSD(T) on a cluster": 2.46, "HSE06-D3(BJ)": 2.28, "rev-vdW-DF2": 2.01, "RPBE": 2.47, "ωB97M-V": 2.24}, {"member": "β-ZrF₄(100)", "note": "F* + PCl₃ → Cl* + PFCl₂. P goes to a terminal F of the same Zr atom. In r²SCAN+rVV10 another proposed path, which the kept run didn't follow, has a saddle 0.2 eV lower. Its own record lists a doubt. ", "r²SCAN+rVV10": 1.0, "HSE06-D3(BJ)": 1.16, "rev-vdW-DF2": 0.83, "RPBE": 1.4, "ωB97M-V": 1.02}]}, {"quantity": "the saddle's energy from the gas, in eV", "methods_and_checks": [{"for": ["LiF(100)", "fluorinated monoclinic HfO₂(-111), with 18.3 F per nm²", "fluorinated wurtzite ZnO(10-10), with 11.9 F per nm²", "fluorinated β-Ga₂O₃(010), with 11.6 F per nm²", "β-ZrF₄(100)"], "about": "A model of a step in thermal atomic layer etching. Materials and reagents are varied systematically, so this pair needn't be a known or workable etch. A star marks what is bound to the surface. Each gas is the one written molecule, though some would condense or form dimers, as those of Al and Ga do strongly. Plane-wave PAW DFT on slabs in the DFT code, with no zero-point terms. A learned potential proposed the structures, r²SCAN+rVV10 converged them, and any other method is a single point on those. This sort missed our check against the temperatures at which chlorosilanes begin to exchange Cl for F on fluoride powders, which tests only an order. Over 14 cases, the path's highest point over the free reagent in r²SCAN+rVV10 put 16 of 22 like pairs (73%) in the measured order, where the mark was 75% and chance gives 50%. No other reagent or sort of surface was tested. Si(CH₃)₄, which doesn't react, lay above SiCl₄ on 5 of the 5 fluorides that have both values, where the mark was 5 of 6. No single step's measured barrier was found. RPBE has no dispersion term, so can put a state that dispersion binds, as it does a large adsorbed molecule, far too high. The methods' agreement is therefore also counted without it. A search with twice the effort and another seed led DFT to a highest saddle or a product over 0.1 eV lower in 8 of 28 repeated cases (by up to 1.19 eV), and to another sort of outcome in 3. On bare oxides alone, it found a lower one in 4 of 7. "}, {"for": ["α-cristobalite SiO₂(101) with 4.9 F per nm²"], "about": "A model of a step in thermal atomic layer etching. Materials and reagents are varied systematically, so this pair needn't be a known or workable etch. A star marks what is bound to the surface. Each gas is the one written molecule, though some would condense or form dimers, as those of Al and Ga do strongly. Plane-wave PAW DFT on slabs in the DFT code, with no zero-point terms. A learned potential proposed the structures, r²SCAN+rVV10 converged them, and any other method is a single point on those. This sort missed our check against the temperatures at which chlorosilanes begin to exchange Cl for F on fluoride powders, which tests only an order. Over 14 cases, the path's highest point over the free reagent in r²SCAN+rVV10 put 16 of 22 like pairs (73%) in the measured order, where the mark was 75% and chance gives 50%. No other reagent or sort of surface was tested. Si(CH₃)₄, which doesn't react, lay above SiCl₄ on 5 of the 5 fluorides that have both values, where the mark was 5 of 6. No single step's measured barrier was found. RPBE has no dispersion term, so can put a state that dispersion binds, as it does a large adsorbed molecule, far too high. The methods' agreement is therefore also counted without it. A value “on a cluster” is a hybrid's on the slab, corrected to the named method on a cluster that is cut from it, and so isn't independent of that hybrid's. A search with twice the effort and another seed led DFT to a highest saddle or a product over 0.1 eV lower in 8 of 28 repeated cases (by up to 1.19 eV), and to another sort of outcome in 3. On bare oxides alone, it found a lower one in 4 of 7. "}], "members": [{"member": "LiF(100)", "note": "F* + PCl₃ → Cl* + PFCl₂. P goes to a bridging F that isn't bonded to that Li atom. In r²SCAN+rVV10 this path's own products lie 0.6 eV above the saddle. Its path ends far above the lowest product."}, {"member": "fluorinated monoclinic HfO₂(-111), with 18.3 F per nm²", "note": "F* + PCl₃ → Cl* + PFCl₂. P goes to a terminal F of the same Hf atom. It's on the prepared surface, which can rebuild to a lower form. Its own record lists a doubt.", "r²SCAN+rVV10": 0.96, "HSE06-D3(BJ)": 1.02, "rev-vdW-DF2": 0.99, "RPBE": 2.01, "ωB97M-V": 0.98}, {"member": "fluorinated wurtzite ZnO(10-10), with 11.9 F per nm²", "note": "F* + PCl₃ → Cl* + PFCl₂. P goes to a bridging F that isn't bonded to that Zn atom. The path starts after a move of one of the surface's F, whose barrier is unknown. It's on the prepared surface, which can rebuild to a lower form. Its own record lists a doubt.", "r²SCAN+rVV10": -0.16, "HSE06-D3(BJ)": -0.05, "rev-vdW-DF2": 0.15, "RPBE": 1.29, "ωB97M-V": 0.07}, {"member": "fluorinated β-Ga₂O₃(010), with 11.6 F per nm²", "note": "F* + PCl₃ → Cl* + PFCl₂. P goes to a bridging F that isn't bonded to that Ga atom. It's on the prepared surface, which can rebuild to a lower form. Its own record lists a doubt.", "r²SCAN+rVV10": -0.29, "HSE06-D3(BJ)": -0.2, "rev-vdW-DF2": -0.16, "RPBE": 1.06, "ωB97M-V": -0.11}, {"member": "α-cristobalite SiO₂(101) with 4.9 F per nm²", "note": "F* + PCl₃ → Cl* + PFCl₂. P goes to a terminal F of the same Si atom.", "r²SCAN+rVV10": 1.83, "CCSD(T) on a cluster": 2.11, "HSE06-D3(BJ)": 1.89, "rev-vdW-DF2": 1.73, "RPBE": 2.47, "ωB97M-V": 1.87}, {"member": "β-ZrF₄(100)", "note": "F* + PCl₃ → Cl* + PFCl₂. P goes to a terminal F of the same Zr atom. In r²SCAN+rVV10 another proposed path, which the kept run didn't follow, has a saddle 0.2 eV lower. Its own record lists a doubt. ", "r²SCAN+rVV10": 0.32, "HSE06-D3(BJ)": 0.46, "rev-vdW-DF2": 0.41, "RPBE": 1.4, "ωB97M-V": 0.39}], "agreement": {"margin": 0.03, "all methods but RPBE and CCSD(T) on a cluster": {"on_each_member's_sign": {"agree": 4, "disagree": 1}, "on_each_pair's_order": {"agree": 10, "disagree": 0}}, "all methods": {"on_each_member's_sign": {"agree": 3, "disagree": 2}, "on_each_pair's_order": {"agree": 10, "disagree": 0}}, "HSE06-D3(BJ) against r²SCAN+rVV10": {"on_each_member's_sign": {"agree": 5, "disagree": 0}, "on_each_pair's_order": {"agree": 10, "disagree": 0}, "mean_difference": 0.092, "mean_absolute_difference_as_percent_of_the_mean_size": 12.9, "mean_absolute_difference_in_changes_between_members_as_percent_of_their_mean_size": 3.9}, "rev-vdW-DF2 against r²SCAN+rVV10": {"on_each_member's_sign": {"agree": 4, "disagree": 1}, "on_each_pair's_order": {"agree": 10, "disagree": 0}, "mean_difference": 0.092, "mean_absolute_difference_as_percent_of_the_mean_size": 18.5, "mean_absolute_difference_in_changes_between_members_as_percent_of_their_mean_size": 17.2}, "ωB97M-V against r²SCAN+rVV10": {"on_each_member's_sign": {"agree": 4, "disagree": 1}, "on_each_pair's_order": {"agree": 10, "disagree": 0}, "mean_difference": 0.108, "mean_absolute_difference_as_percent_of_the_mean_size": 15.2, "mean_absolute_difference_in_changes_between_members_as_percent_of_their_mean_size": 10.4}, "RPBE against r²SCAN+rVV10": {"on_each_member's_sign": {"agree": 3, "disagree": 2}, "on_each_pair's_order": {"agree": 10, "disagree": 0}, "mean_difference": 1.11, "mean_absolute_difference_as_percent_of_the_mean_size": 156.5, "mean_absolute_difference_in_changes_between_members_as_percent_of_their_mean_size": 35.8}}}, {"quantity": "the adsorption energy, in eV", "methods_and_checks": [{"for": ["LiF(100)", "fluorinated monoclinic HfO₂(-111), with 18.3 F per nm²", "fluorinated wurtzite ZnO(10-10), with 11.9 F per nm²", "fluorinated β-Ga₂O₃(010), with 11.6 F per nm²", "β-ZrF₄(100)"], "about": "A model of a step in thermal atomic layer etching. Materials and reagents are varied systematically, so this pair needn't be a known or workable etch. A star marks what is bound to the surface. Each gas is the one written molecule, though some would condense or form dimers, as those of Al and Ga do strongly. Plane-wave PAW DFT on slabs in the DFT code, with no zero-point terms. A learned potential proposed the structures, r²SCAN+rVV10 converged them, and any other method is a single point on those. This sort missed our check against the temperatures at which chlorosilanes begin to exchange Cl for F on fluoride powders, which tests only an order. Over 14 cases, the path's highest point over the free reagent in r²SCAN+rVV10 put 16 of 22 like pairs (73%) in the measured order, where the mark was 75% and chance gives 50%. No other reagent or sort of surface was tested. Si(CH₃)₄, which doesn't react, lay above SiCl₄ on 5 of the 5 fluorides that have both values, where the mark was 5 of 6. No single step's measured barrier was found. RPBE has no dispersion term, so can put a state that dispersion binds, as it does a large adsorbed molecule, far too high. The methods' agreement is therefore also counted without it. A search with twice the effort and another seed led DFT to a highest saddle or a product over 0.1 eV lower in 8 of 28 repeated cases (by up to 1.19 eV), and to another sort of outcome in 3. On bare oxides alone, it found a lower one in 4 of 7. "}, {"for": ["α-cristobalite SiO₂(101) with 4.9 F per nm²"], "about": "A model of a step in thermal atomic layer etching. Materials and reagents are varied systematically, so this pair needn't be a known or workable etch. A star marks what is bound to the surface. Each gas is the one written molecule, though some would condense or form dimers, as those of Al and Ga do strongly. Plane-wave PAW DFT on slabs in the DFT code, with no zero-point terms. A learned potential proposed the structures, r²SCAN+rVV10 converged them, and any other method is a single point on those. This sort missed our check against the temperatures at which chlorosilanes begin to exchange Cl for F on fluoride powders, which tests only an order. Over 14 cases, the path's highest point over the free reagent in r²SCAN+rVV10 put 16 of 22 like pairs (73%) in the measured order, where the mark was 75% and chance gives 50%. No other reagent or sort of surface was tested. Si(CH₃)₄, which doesn't react, lay above SiCl₄ on 5 of the 5 fluorides that have both values, where the mark was 5 of 6. No single step's measured barrier was found. RPBE has no dispersion term, so can put a state that dispersion binds, as it does a large adsorbed molecule, far too high. The methods' agreement is therefore also counted without it. A value “on a cluster” is a hybrid's on the slab, corrected to the named method on a cluster that is cut from it, and so isn't independent of that hybrid's. A search with twice the effort and another seed led DFT to a highest saddle or a product over 0.1 eV lower in 8 of 28 repeated cases (by up to 1.19 eV), and to another sort of outcome in 3. On bare oxides alone, it found a lower one in 4 of 7. "}], "members": [{"member": "LiF(100)", "note": "F* + PCl₃ → Cl* + PFCl₂. Its own record lists a doubt.", "r²SCAN+rVV10": -0.44, "HSE06-D3(BJ)": -0.64, "rev-vdW-DF2": -0.33, "RPBE": 0.24, "ωB97M-V": -0.43}, {"member": "fluorinated monoclinic HfO₂(-111), with 18.3 F per nm²", "note": "F* + PCl₃ → Cl* + PFCl₂. It's on the prepared surface, which can rebuild to a lower form. Its own record lists a doubt.", "r²SCAN+rVV10": -0.56, "HSE06-D3(BJ)": -0.67, "rev-vdW-DF2": -0.34, "RPBE": 0.61, "ωB97M-V": -0.58}, {"member": "fluorinated wurtzite ZnO(10-10), with 11.9 F per nm²", "note": "F* + PCl₃ → Cl* + PFCl₂. It's on the prepared surface, which can rebuild to a lower form. Its own record lists a doubt.", "r²SCAN+rVV10": -0.68, "HSE06-D3(BJ)": -0.61, "rev-vdW-DF2": -0.42, "RPBE": 0.61, "ωB97M-V": -0.57}, {"member": "fluorinated β-Ga₂O₃(010), with 11.6 F per nm²", "note": "F* + PCl₃ → Cl* + PFCl₂. It's on the prepared surface, which can rebuild to a lower form. Its own record lists a doubt.", "r²SCAN+rVV10": -0.86, "HSE06-D3(BJ)": -0.82, "rev-vdW-DF2": -0.68, "RPBE": 0.27, "ωB97M-V": -0.82}, {"member": "α-cristobalite SiO₂(101) with 4.9 F per nm²", "note": "F* + PCl₃ → Cl* + PFCl₂.", "r²SCAN+rVV10": -0.35, "CCSD(T) on a cluster": -0.35, "HSE06-D3(BJ)": -0.4, "rev-vdW-DF2": -0.28, "RPBE": 0.24, "ωB97M-V": -0.37}, {"member": "β-ZrF₄(100)", "note": "F* + PCl₃ → Cl* + PFCl₂. Its own record lists a doubt.", "r²SCAN+rVV10": -0.69, "HSE06-D3(BJ)": -0.69, "rev-vdW-DF2": -0.42, "RPBE": 0.54, "ωB97M-V": -0.63}], "agreement": {"margin": 0.03, "all methods but RPBE and CCSD(T) on a cluster": {"on_each_member's_sign": {"agree": 6, "disagree": 0}, "on_each_pair's_order": {"agree": 10, "disagree": 1, "too_close_to_tell": 4}}, "all methods": {"on_each_member's_sign": {"agree": 0, "disagree": 6}, "on_each_pair's_order": {"agree": 3, "disagree": 7, "too_close_to_tell": 5}}, "HSE06-D3(BJ) against r²SCAN+rVV10": {"on_each_member's_sign": {"agree": 6, "disagree": 0}, "on_each_pair's_order": {"agree": 10, "disagree": 1, "too_close_to_tell": 4}, "mean_difference": -0.0417, "mean_absolute_difference_as_percent_of_the_mean_size": 13.1, "mean_absolute_difference_in_changes_between_members_as_percent_of_their_mean_size": 54.1}, "rev-vdW-DF2 against r²SCAN+rVV10": {"on_each_member's_sign": {"agree": 6, "disagree": 0}, "on_each_pair's_order": {"agree": 13, "disagree": 0, "too_close_to_tell": 2}, "mean_difference": 0.185, "mean_absolute_difference_as_percent_of_the_mean_size": 31.0, "mean_absolute_difference_in_changes_between_members_as_percent_of_their_mean_size": 43.6}, "ωB97M-V against r²SCAN+rVV10": {"on_each_member's_sign": {"agree": 6, "disagree": 0}, "on_each_pair's_order": {"agree": 13, "disagree": 0, "too_close_to_tell": 2}, "mean_difference": 0.03, "mean_absolute_difference_as_percent_of_the_mean_size": 7.3, "mean_absolute_difference_in_changes_between_members_as_percent_of_their_mean_size": 26.9}, "RPBE against r²SCAN+rVV10": {"on_each_member's_sign": {"agree": 0, "disagree": 6}, "on_each_pair's_order": {"agree": 4, "disagree": 6, "too_close_to_tell": 5}, "mean_difference": 1.01, "mean_absolute_difference_as_percent_of_the_mean_size": 170.1, "mean_absolute_difference_in_changes_between_members_as_percent_of_their_mean_size": 151.8}}}, {"quantity": "the reaction energy, in eV", "methods_and_checks": [{"for": ["LiF(100)", "fluorinated monoclinic HfO₂(-111), with 18.3 F per nm²", "fluorinated wurtzite ZnO(10-10), with 11.9 F per nm²", "fluorinated β-Ga₂O₃(010), with 11.6 F per nm²", "β-ZrF₄(100)"], "about": "A model of a step in thermal atomic layer etching. Materials and reagents are varied systematically, so this pair needn't be a known or workable etch. A star marks what is bound to the surface. Each gas is the one written molecule, though some would condense or form dimers, as those of Al and Ga do strongly. Plane-wave PAW DFT on slabs in the DFT code, with no zero-point terms. A learned potential proposed the structures, r²SCAN+rVV10 converged them, and any other method is a single point on those. This sort missed our check against the temperatures at which chlorosilanes begin to exchange Cl for F on fluoride powders, which tests only an order. Over 14 cases, the path's highest point over the free reagent in r²SCAN+rVV10 put 16 of 22 like pairs (73%) in the measured order, where the mark was 75% and chance gives 50%. No other reagent or sort of surface was tested. Si(CH₃)₄, which doesn't react, lay above SiCl₄ on 5 of the 5 fluorides that have both values, where the mark was 5 of 6. No single step's measured barrier was found. RPBE has no dispersion term, so can put a state that dispersion binds, as it does a large adsorbed molecule, far too high. The methods' agreement is therefore also counted without it. A search with twice the effort and another seed led DFT to a highest saddle or a product over 0.1 eV lower in 8 of 28 repeated cases (by up to 1.19 eV), and to another sort of outcome in 3. On bare oxides alone, it found a lower one in 4 of 7. "}, {"for": ["α-cristobalite SiO₂(101) with 4.9 F per nm²"], "about": "A model of a step in thermal atomic layer etching. Materials and reagents are varied systematically, so this pair needn't be a known or workable etch. A star marks what is bound to the surface. Each gas is the one written molecule, though some would condense or form dimers, as those of Al and Ga do strongly. Plane-wave PAW DFT on slabs in the DFT code, with no zero-point terms. A learned potential proposed the structures, r²SCAN+rVV10 converged them, and any other method is a single point on those. This sort missed our check against the temperatures at which chlorosilanes begin to exchange Cl for F on fluoride powders, which tests only an order. Over 14 cases, the path's highest point over the free reagent in r²SCAN+rVV10 put 16 of 22 like pairs (73%) in the measured order, where the mark was 75% and chance gives 50%. No other reagent or sort of surface was tested. Si(CH₃)₄, which doesn't react, lay above SiCl₄ on 5 of the 5 fluorides that have both values, where the mark was 5 of 6. No single step's measured barrier was found. RPBE has no dispersion term, so can put a state that dispersion binds, as it does a large adsorbed molecule, far too high. The methods' agreement is therefore also counted without it. A value “on a cluster” is a hybrid's on the slab, corrected to the named method on a cluster that is cut from it, and so isn't independent of that hybrid's. A search with twice the effort and another seed led DFT to a highest saddle or a product over 0.1 eV lower in 8 of 28 repeated cases (by up to 1.19 eV), and to another sort of outcome in 3. On bare oxides alone, it found a lower one in 4 of 7. "}], "members": [{"member": "LiF(100)", "note": "F* + PCl₃ → Cl* + PFCl₂. The surface after is in the lowest form that was found with the ligand on that atom, and not the path's own. Its own record lists a doubt.", "r²SCAN+rVV10": -0.01, "rev-vdW-DF2": 0.12, "RPBE": 0.22, "HSE06-D3(BJ)": -0.13, "ωB97M-V": -0.09}, {"member": "fluorinated monoclinic HfO₂(-111), with 18.3 F per nm²", "note": "F* + PCl₃ → Cl* + PFCl₂. It's on the prepared surface, which can rebuild to a lower form. The surface after is in the lowest form that was found with the ligand on that atom, and not the path's own. Its own record lists a doubt.", "r²SCAN+rVV10": 0.12, "rev-vdW-DF2": 0.17, "RPBE": 0.33, "HSE06-D3(BJ)": 0.05, "ωB97M-V": 0.03}, {"member": "fluorinated wurtzite ZnO(10-10), with 11.9 F per nm²", "note": "F* + PCl₃ → Cl* + PFCl₂. It's on the prepared surface, which can rebuild to a lower form. The surface after is in the lowest form that was found with the ligand on that atom, and not the path's own. Its own record lists a doubt.", "r²SCAN+rVV10": -0.89, "rev-vdW-DF2": -0.8, "RPBE": -0.6, "HSE06-D3(BJ)": -0.92, "ωB97M-V": -0.92}, {"member": "fluorinated β-Ga₂O₃(010), with 11.6 F per nm²", "note": "F* + PCl₃ → Cl* + PFCl₂. It's on the prepared surface, which can rebuild to a lower form. The surface after is in the lowest form that was found with the ligand on that atom, and not the path's own. Its own record lists a doubt.", "r²SCAN+rVV10": -0.69, "rev-vdW-DF2": -0.63, "RPBE": -0.45, "HSE06-D3(BJ)": -0.76}, {"member": "α-cristobalite SiO₂(101) with 4.9 F per nm²", "note": "F* + PCl₃ → Cl* + PFCl₂.", "r²SCAN+rVV10": 0.23, "CCSD(T) on a cluster": 0.25, "HSE06-D3(BJ)": 0.19, "rev-vdW-DF2": 0.23, "RPBE": 0.29, "ωB97M-V": 0.15}, {"member": "β-ZrF₄(100)", "note": "F* + PCl₃ → Cl* + PFCl₂. Its own record lists a doubt.", "r²SCAN+rVV10": -0.05, "HSE06-D3(BJ)": -0.05, "rev-vdW-DF2": 0.03, "RPBE": 0.15, "ωB97M-V": -0.08}]}]}